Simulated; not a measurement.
{"step": "AlClF2* → AlF2* + Cl*", "face": "NiAl(100)", "about": "Part of a network of reactions for the thermal atomic layer deposition of NiAl on itself. The slab was cut from the crystal at rev-vdW-DF2's lattice (a = 2.881 Å), and is 8.6 Å thick, with its lowest 57% of atoms held and Al outermost. In rev-vdW-DF2 its surface energy is 26% above that of the lowest face that was tried, (110), at chemical potentials midway between those of the film's equilibria with its two neighbouring solids. In rev-vdW-DF2's tests of this slab with Cl, CO and an adatom, a finer k-mesh than the energies' moved an energy of adsorption by up to 0.02 eV (1.4%), a wider cell (where the site was the same) by 0.007 eV (0.4%), and more held layers by 0.03 eV (1.9%), where the percentages are of those energies' mean size.", "method": "Plane-wave PAW DFT in our DFT code. rev-vdW-DF2 made the structures and vibrations, from starts that learned potentials proposed, and r²SCAN+rVV10, optB88-vdW and RPBE are single points on those structures. optB88-vdW is close kin to rev-vdW-DF2, so their agreement shows little, and RPBE has no dispersion, so it binds large fragments too weakly. A star marks what is adsorbed. Each fragment is alone in its cell on a clean face, where a film that grows is crowded and rough. Energies are electronic, with no zero-point energy unless they say so. The slab is Al48Ni36, with its lowest 48 atoms held, in a cell of 1.00 nm² by 25 Å, with a dipole correction. Its k-mesh is 2×2 shifted for structures and 3×3 shifted for energies, which are extrapolated from a Gaussian smearing of 0.2 eV. Each energy had a search for lower electronic states. rev-vdW-DF2's also tested for a magnet, and the other methods have spin only where it found one. Wavenumbers are with the slab held still, so by the reduced mass the stretch of a bond to one of its atoms is too low, by up to about half where that atom is much the lighter. Reactants and products are each at their lowest found, and apart, from runs that aren't among those timed here. Free molecules and solids were relaxed in rev-vdW-DF2 too, in cells and meshes of their own, and each method has one cutoff for them and the slab. Atoms count as bonded within 1.22 times the sum of their covalent radii plus 0.1 Å, and hollows of different stacking aren't told apart.", "search": "The learned potential PET-MAD began 18 scans and 40 guesses with the bonds half made, and refined the lowest, which it also tried at 24 other places. Another learned potential climbed from 32 copies of the lowest tops. DFT tried 4 of the lowest paths, and a lower one may exist. Moves between sites and conformers are taken to be faster than the step. One calculator jumped between all these structures, which is the likely cause of any warning on its trajectory's energy.", "known_errors": ["Against 15 barriers of small molecules on Ru, Rh, Ir and NiAl, derived from measurements (three are those of functionals that match molecular beams, one of them RPBE), the mean absolute error was 0.41 eV (46% of the mean size) in rev-vdW-DF2, 0.50 (55%) in r²SCAN+rVV10, 0.35 (39%) in optB88-vdW and 0.16 (18%) in RPBE. On average rev-vdW-DF2 put the 7 from the gas 0.56 eV (77%) too low, the 5 splittings on the surface 0.29 eV (31%) too low and the 3 recombinations 0.28 eV (22%) too high. In rev-vdW-DF2, 29 differences between them of over 0.2 eV (0.87 on average) were 58% off, and 86% had the right sign. So rev-vdW-DF2 missed our pass mark (0.2 eV and 25%, with differences under 50% off and 85% right in sign). RPBE met it. Trends between faces are barely tested. No measured case had a halogen, a precursor or a large ligand, or was on Mo or a silicide.", "In all 26 whole reactions that were checked against tabulated enthalpies (of metal halides, carbonyls and RuO₄), all four methods put the way from the gaseous precursor to the film too far uphill, by a mean 1.6 to 1.9 eV a molecule (47% to 57% of the mean size). Their spread doesn't show this error, and how it's shared among the steps is unknown.", "A random 162 steps were searched again on PET-MAD alone, about three times as hard and from another seed. In rev-vdW-DF2 its top was over 0.1 eV lower (about 14% of a typical barrier) in 24, and that much higher in 11. Only 10 of the lower ones were converged saddles that lead to the products, and those were at most 0.5 eV lower.", "As a test of the program alone, VASP made r²SCAN+rVV10 single points on the same structures for 1099 steps of smaller fragments without spin. Its barriers differed from our DFT code's by a mean 0.004 eV (0.6% of their mean size), and by at most 0.03."], "outcome": "The top is a saddle that was converged on DFT's forces, with a negative curvature along its mode. DFT relaxations from its two sides gave the structures before and after it. Those could stop at 0.05 eV/Å, so either may be a shelf and no true minimum.", "top_above_the_reactants_eV": {"rev-vdW-DF2": 0.28, "r²SCAN+rVV10": 0.45, "optB88-vdW": 0.28, "RPBE": 0.28, "range": "0.17 eV, 53% of their mean size (0.17 eV without RPBE)"}, "top_above_the_free_molecule_eV": {"rev-vdW-DF2": -2.44, "r²SCAN+rVV10": -2.64, "optB88-vdW": -2.52, "RPBE": -1.76, "range": "0.88 eV, 38% of their mean size (0.20 eV without RPBE)", "signs": "agree"}, "reaction_energy_eV": {"rev-vdW-DF2": 0.01, "r²SCAN+rVV10": 0.11, "optB88-vdW": 0.03, "RPBE": -0.01, "range": "0.12 eV, of values near zero (0.10 eV without RPBE)", "signs": "too near zero to tell"}, "rates": {"about": "By transition-state theory, at kT/h over the highest in free energy of the top and the two sides, with no tunnelling, diffusion or count of equivalent paths. Where two fragments meet, a constant is per site, and is to be multiplied by both coverages. The adsorbate's atoms vibrate harmonically on a rigid slab, with imaginary modes and those under 50 cm⁻¹ raised to that, which understates the entropy of what is loosely bound.", "°C": [200, 300, 400], "forward": {"rev-vdW-DF2_zero_point_change_to_the_top_eV": -0.02, "rev-vdW-DF2_prefactor_over_the_top_at_300_°C_per_s": "1.1e+13", "log10_rate_constant_per_s": {"rev-vdW-DF2": [10.2, 10.7, 11.1], "r²SCAN+rVV10": [8.4, 9.2, 9.8], "optB88-vdW": [10.2, 10.8, 11.1], "RPBE": [10.2, 10.7, 11.1], "range": [1.8, 1.6, 1.3], "range_without_RPBE": [1.8, 1.6, 1.3]}}, "backward": {"rev-vdW-DF2_zero_point_change_to_the_top_eV": 0.0, "rev-vdW-DF2_prefactor_over_the_top_at_300_°C_per_s": "4.4e+12", "log10_rate_constant_per_s": {"rev-vdW-DF2": [9.7, 10.3, 10.6], "r²SCAN+rVV10": [9.0, 9.7, 10.1], "optB88-vdW": [10.1, 10.5, 10.9], "RPBE": [9.6, 10.1, 10.5], "range": [1.1, 0.8, 0.8], "range_without_RPBE": [1.1, 0.8, 0.8]}}, "from_the_gas": {"about": "Of an ideal gas that is trapped at every collision, and then either leaves or takes this step, on 15 sites a nm².", "collisions_per_site_and_s_at_10_Pa": [8100.0, 7300.0, 6800.0], "log10_chance_per_collision": {"rev-vdW-DF2": [0.0, 0.0, 0.0], "r²SCAN+rVV10": [0.0, 0.0, 0.0], "optB88-vdW": [0.0, 0.0, 0.0], "RPBE": [0.0, 0.0, 0.0], "range": [0.0, 0.0, 0.0], "range_without_RPBE": [0.0, 0.0, 0.0]}}}, "in_rev-vdW-DF2": {"apart": {"AlClF2*": "Al to 4 Al; F to 1 Al (×2)", "AlF2*": "Al to 4 Al; F to 1 Al", "Cl*": "Cl to 2 Al"}, "along_the_path": {"before": {"eV_against_the_top_on_the_structures_mesh": -0.28, "parting_Al1–Cl2_Å": 2.38, "bonded": "Al to 2 Al; Cl to 1 Al; F to 1 Al"}, "top": {"eV_against_the_top_on_the_structures_mesh": 0.0, "parting_Al1–Cl2_Å": 3.37, "bonded": "Al to 2 Al; Cl to 1 Al; F to 1 Al"}, "after": {"eV_against_the_top_on_the_structures_mesh": -0.13, "parting_Al1–Cl2_Å": 4.43, "bonded": "Al to 4 Al; Cl to 1 Al; F to 1 Al"}}, "at_the_top": {"bonds_to_the_slab_Å": {"Al1–Al(s)": [2.51, 3.05], "Cl2–Al(s)": [2.2], "F3–Al(s)": [1.86]}, "own_bonds_Å": {"Al1–F3": 1.85, "Al1–F4": 1.66}, "bader_charge_e": -1.6, "bader_charges_e": {"Al1": 1.08, "Cl2": -0.84, "F3": -0.97, "F4": -0.87}, "work_function_eV": {"clean": 4.22, "with_it": 5.08}, "largest_move_of_a_slab_atom_Å": 0.11, "wavenumbers_cm-1": "72i 54 68 84 94 150 155 217 279 374 440 824", "structure_Å": "Al1 0.00 0.00 2.26; Cl2 2.38 -2.39 2.30; F3 1.31 1.25 1.85; F4 -0.28 0.15 3.88; Al(s) -0.12 -1.05 -0.02; Al(s) 1.55 1.36 0.01; Al(s) 2.35 -2.58 0.11"}}, "notes": ["No barrier was sought between the gas and its adsorbed state."], "run_times": ["a search for a fragment's poses with the learned potential PET-MAD (88 atoms): 625 s on 16 vCPUs (Intel Xeon).", "a search for a step's saddles with the learned potential PET-MAD (88 atoms): 817 s on 16 vCPUs (AMD EPYC).", "rev-vdW-DF2 search for a saddle and its ends in our DFT code, with the learned potential PET-MAD choosing the steps, 2 runs (88 atoms): 486 to 925 s each on 16 vCPUs (AMD EPYC, Intel Xeon).", "rev-vdW-DF2 relaxation of a slab in our DFT code (84 atoms): 53 s on 16 vCPUs (Intel Xeon).", "rev-vdW-DF2 single point on a slab in our DFT code, with a search for lower electronic states, 3 runs (84 to 88 atoms): 25 to 516 s each on 16 vCPUs (AMD EPYC, Intel Xeon).", "r²SCAN+rVV10 single point on a slab in our DFT code, with a search for lower electronic states, 2 runs (84 to 88 atoms): 130 to 214 s each on 16 vCPUs (AMD EPYC, Intel Xeon).", "optB88-vdW single point on a slab in our DFT code, with a search for lower electronic states, 2 runs (84 to 88 atoms): 36 to 37 s each on 16 vCPUs (AMD EPYC).", "RPBE single point on a slab in our DFT code, with a search for lower electronic states, 2 runs (84 to 88 atoms): 58 to 103 s each on 16 vCPUs (Intel Xeon).", "searches for saddles and their ends with a learned potential, and not DFT (88 atoms): 20 s on one shared H100.", "rev-vdW-DF2 force constants of an adsorbate by finite differences in our DFT code (88 atoms): 214 s on 16 vCPUs (AMD EPYC)."]}